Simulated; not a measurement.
{"formula": "CuI", "space_group": "P-3m1", "property": "orbital make-up of the electronic states", "method": {"name": "r²SCAN+rVV10, with Löwdin's projections of the states", "program": "our DFT code", "known_error": "In our tests on 61 crystals, our DFT code and VASP agreed within 0.05 eV on a centre and 1 point on a share nine times in ten, but another choice of orbitals often changes a share by 10 to 60% of itself, and typically moves a centre by 0.1 eV, or by 0.3 for an early metal's d and 0.7 for a metal's p."}, "notes": ["Our DFT code projects the states on free atoms' orbitals, made orthogonal by Löwdin's method, and our own script averages over energy, so counts and shares are approximate.", "A shell's centre is the mean energy of the middle 80% of its filled states, over all its element's atoms, and its marks are the means around their 10% and 90% points. Its count includes its share of the bonds, so a formally empty shell has one too.", "Energies are from the valence-band top, and states are counted down to −12 eV, or −17 for I 5p. A shell may have gaps between its marks, so its centre is a mean and needn't be a level. Weight in a distant band can pull a mark far out, and the centre too.", "The shares of the highest filled and the lowest empty state are means over any states that are degenerate with them. Those within 0.3 eV can differ, since a flatter band nearby can outweigh that state.", "These states are calculated without spin–orbit coupling, which would split I 5p.", "The remaining notes are on the crystal's structure and ground state.", "r²SCAN binds monovalent Cu in halides too weakly against divalent Cu and the metal, by 0.3 to 0.5 eV for each Cu atom in our tests against measurement. So it makes the real CuCl, CuBr and CuI unstable, and halides with less Cu too stable.", "r²SCAN+rVV10 puts Cu's and Ag's filled d levels too high, so such a compound's gap is typically 1 to 2 eV too narrow, and can close.", "With spin–orbit coupling a gap in r²SCAN+rVV10 is usually too narrow, so it needn't be nearer the real one than the gap without."], "caution": "Some of these results are doubtful; see the notes after them.", "values": {"filled_shells": {"Cu 3d": {"electrons_per_atom": 9.9, "centre_eV": -1.77, "lower_mark_eV": -3.4, "upper_mark_eV": -0.7}, "I 5p": {"electrons_per_atom": 5.4, "centre_eV": -3.53, "lower_mark_eV": -5.4, "upper_mark_eV": -0.6}}, "shares_within_0.3_eV_of_the_valence_band_top_percent": {"I 5p": 50, "Cu 3d": 49, "the rest": 1}, "shares_within_0.3_eV_of_the_conduction_band_bottom_percent": {"I 5p": 25, "Cu 3d": 2, "the rest": 74}, "shares_of_the_highest_filled_state_percent": {"I 5p": 61, "Cu 3d": 39}, "shares_of_the_lowest_empty_state_percent": {"I 5p": 22, "Cu 3d": 2, "the rest": 77}}, "structure": {"cell": {"a": 4.095, "c": 7.211}, "sites": [["Cu", "2d", "1/3", "2/3", 0.0927], ["I", "2d", "1/3", "2/3", 0.7356]], "relaxed_in": "r²SCAN+rVV10", "starting_structure": "a calculated one from the Open Quantum Materials Database"}, "ground_state": {"method": "r²SCAN+rVV10", "program": "our DFT code", "energy_above_hull_meV_per_atom": 13, "magnetic_order": "none"}, "notes_on_the_results": {"notes": ["The rest of the states lies in shells that aren't named, such as most elements' outer s, or in no orbital, as between the atoms. At the conduction-band bottom it is so large that the named shells are a poor description. Most metals' empty p shells aren't projected on, so their neighbours' counts and shares take in part of that weight."]}, "run_times": {"this_property": ["Our DFT code, r²SCAN+rVV10 single point with density of states (4 atoms, 196 k-points, 2,048-point k-mesh for the density of states): 23 s on 4 vCPUs (AMD EPYC)."]}}